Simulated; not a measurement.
{"formula": "Sr2NiZn6", "space_group": "P-3m1", "property": "electric field gradients and quadrupole couplings", "method": {"name": "r²SCAN", "program": "our DFT code", "known_error": "In our tests on 74 crystals, 83 quadrupole couplings of various elements lay typically 10% from the measured ones, and within 25% four times in five, though small ones can be far off."}, "notes": ["The gradients are for atoms at rest. Vzz is the tensor's principal value of largest size. A coupling is the size of eQVzz/h, for the isotope's tabulated quadrupole moment Q (Stone, IAEA, INDC(NDS)-0833, 2021).", "The gradient at Ni is less sure than the known error says. In our repeats of gradients over 0.3 × 10²¹ V/m² that passed our other checks, our DFT code's and VASP's sizes differed by over a quarter at 17 of 48 sites of Ni and 12 of 44 of Ir, against 4% of all others."], "caution": "Some of these results are doubtful; see the notes after them.", "structure": {"cell": {"a": 5.94, "c": 5.777}, "sites": [["Sr", "2d", "1/3", "2/3", 0.1582], ["Ni", "1a", 0, 0, 0], ["Zn", "6i", 0.1628, 0.8372, 0.6745]], "relaxed_in": "r²SCAN", "starting_structure": "a calculated one from the Alexandria database"}, "values": {"sites": {"Sr": {"Vzz_1e21_V_per_m2": 0.89, "asymmetry": 0.0, "isotope": "87Sr", "quadrupole_coupling_size_MHz": 6.57, "highest_NQR_line_MHz": 1.1}, "Ni": {"Vzz_1e21_V_per_m2": 0.84, "asymmetry": 0.0, "isotope": "61Ni", "quadrupole_coupling_size_MHz": 3.28, "highest_NQR_line_MHz": 1.64}, "Zn": {"Vzz_1e21_V_per_m2": -3.5, "asymmetry": 0.25, "Vzz_axis": "at 13° to its shortest bond (to Ni)", "isotope": "67Zn", "quadrupole_coupling_size_MHz": 10.3, "highest_NQR_line_MHz": 3.06}}}, "ground_state": {"method": "r²SCAN", "program": "our DFT code", "energy_above_hull_meV_per_atom": 116, "magnetic_order": "none"}, "notes_on_the_results": {"notes": ["At Sr and Ni, a coarser mesh of k-points may change the gradient by up to a quarter, or by 0.04 × 10²¹ V/m² where it is small."]}, "run_times": {"this_property": ["Our DFT code, r²SCAN single point with electric field gradients, 2 runs (9 atoms): 9 s (11×11×11 k-mesh) and 21 s (2,688 k-points) on 16 vCPUs (AMD EPYC)."]}}